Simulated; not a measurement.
{"formula": "Ti8CoPd3", "space_group": "P4/mmm", "property": "magnetic moments under pressure", "method": {"name": "r²SCAN, from cells of slightly less and more volume with the shape and atoms relaxed, at 0 K", "program": "dft", "known_error": "In our tests of r²SCAN on three strongly magnetic metals, the net moment's fall with pressure was within 12% of the measured one in two of them, but three times too small in YFe₂, and in 29 crystals whose d ln m/d ln V was 1 or more, another meta-GGA found no magnetic order in half, and typically differed by a factor of two in the rest."}, "notes": ["The remaining notes are on the crystal's structure and ground state.", "r²SCAN puts the magnetic metals Cr, Fe and Co too low in energy beside many of their compounds, so one that has been made can seem unstable, most of all where that element is among its competing phases.", "r²SCAN can give a metal moments that are too large, or that the real one lacks, and can choose the wrong order."], "caution": "The crystal's structure or ground state is in some doubt; see the notes after the results.", "structure": {"cell": {"a": 3.064, "c": 19.895}, "sites": [["Ti", "2g", 0, 0, 0.1621], ["Ti", "2g", 0, 0, 0.3291], ["Ti", "2h", 0.5, 0.5, 0.0738], ["Ti", "2h", 0.5, 0.5, 0.4165], ["Co", "1a", 0, 0, 0], ["Pd", "1b", 0, 0, 0.5], ["Pd", "2h", 0.5, 0.5, 0.2459]], "relaxed_in": "r²SCAN", "starting_structure": "a guess, made by putting other elements into another crystal's structure, and relaxing or resizing it with learned potentials"}, "values": {"log_moment_slope_with_log_volume": 2.17, "hydrostatic_bulk_modulus_GPa": 148}, "ground_state": {"method": "r²SCAN", "program": "dft", "energy_above_hull_meV_per_atom": 7, "magnetic_order": "antiferromagnetic", "kind_of_order_is_decided_in_this_method": false}, "notes_on_the_results": {"notes": ["With 2% less and more volume (steps of 0.02 in ln V), and the shape and atoms relaxed, in the same magnetic order, the pressure changes by +3.09 and −2.84 GPa, which is a bulk modulus of 148 GPa. Each 1% of volume changes a by 0.28% and c by 0.43%.", "The integral of the spin density's size, which is 0.18 μB per atom, changes by −4.29% when squeezed and by +4.39% when stretched, so d ln m/d ln V is 2.17.", "The remaining notes are on the crystal's structure and ground state.", "The magnetic order is undecided, since the lowest states are too close to rank with confidence."]}, "run_times": {"this_property": ["r²SCAN relaxation in a fixed cell, 7 runs (24 atoms, 256 k-points, spin-polarised): from 52 s (1 step) to 1.8 min (3 steps) on 16 vCPUs (AMD EPYC), summing to 8.7 min."]}}